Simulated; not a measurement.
{"series": "exchange with a surface group, as the face changes (reaction: SiHCl₃(g) + H* → SiHCl₂* + HCl(g); crystal: Ge; cover of the other sites: H; at a surface Ge atom)", "what_changes": "the face", "about": "These values are gathered from the members' own records, and the series may have further members that aren't given here. A pair of members is compared in the methods that have both. The methods disagree on it if two put it in opposite orders, each by more than any stated margin, and it's otherwise too close to tell if one is within that margin. Signs are counted likewise. A percentage is null where the mean size is within the margin. Agreement between methods doesn't show that they're right.", "quantities": [{"quantity": "the barrier from the lowest earlier minimum on the surface to the saddle, in eV", "methods_and_checks": ["Plane-wave PAW DFT on slabs in the DFT code, with no zero-point terms. A learned potential proposed the structures, r²SCAN+rVV10 converged them, and any other method is a single point on those. This sort of step hasn't been checked against measurements. Where 17 of our saddles' energies from the gas were set against experiments, mostly for small molecules on silicon and metals, r²SCAN+rVV10 was off by 0.38 eV on average (70% of their mean size), and too low in 16. On the same structures the error was 0.30 eV (55%) in rev-vdW-DF2, 0.28 eV (51%) in RPBE. RPBE has no dispersion term, so can put a state that dispersion binds, as it does a large adsorbed molecule, far too high. The methods' agreement is therefore also counted without it. A value “on a cluster” is a hybrid's on the slab, corrected to the named method on a cluster that is cut from it, and so isn't independent of that hybrid's."], "members": [{"member": "(001)-2×1", "r²SCAN+rVV10": 1.73, "CCSD(T) on a cluster": 2.03, "HSE06-D3(BJ)": 1.73, "rev-vdW-DF2": 1.56, "RPBE": 1.93, "ωB97M-V": 2.0}, {"member": "(110)", "r²SCAN+rVV10": 2.2, "CCSD(T) on a cluster": 2.55, "HSE06-D3(BJ)": 2.18, "rev-vdW-DF2": 2.04, "RPBE": 2.48, "ωB97M-V": 2.55}, {"member": "(111)", "r²SCAN+rVV10": 1.98, "CCSD(T) on a cluster": 2.28, "HSE06-D3(BJ)": 1.95, "rev-vdW-DF2": 1.86, "RPBE": 2.29, "ωB97M-V": 2.27}], "agreement": {"margin": 0.03, "all methods but CCSD(T) on a cluster and RPBE": {"on_each_member's_sign": {"agree": 3, "disagree": 0}, "on_each_pair's_order": {"agree": 3, "disagree": 0}}, "all methods": {"on_each_member's_sign": {"agree": 3, "disagree": 0}, "on_each_pair's_order": {"agree": 3, "disagree": 0}}, "HSE06-D3(BJ) against r²SCAN+rVV10": {"on_each_member's_sign": {"agree": 3, "disagree": 0}, "on_each_pair's_order": {"agree": 3, "disagree": 0}, "mean_difference": -0.0167, "mean_absolute_difference_as_percent_of_the_mean_size": 0.8, "mean_absolute_difference_in_changes_between_members_as_percent_of_their_mean_size": 6.4}, "rev-vdW-DF2 against r²SCAN+rVV10": {"on_each_member's_sign": {"agree": 3, "disagree": 0}, "on_each_pair's_order": {"agree": 3, "disagree": 0}, "mean_difference": -0.15, "mean_absolute_difference_as_percent_of_the_mean_size": 7.6, "mean_absolute_difference_in_changes_between_members_as_percent_of_their_mean_size": 10.6}, "ωB97M-V against r²SCAN+rVV10": {"on_each_member's_sign": {"agree": 3, "disagree": 0}, "on_each_pair's_order": {"agree": 3, "disagree": 0}, "mean_difference": 0.303, "mean_absolute_difference_as_percent_of_the_mean_size": 15.4, "mean_absolute_difference_in_changes_between_members_as_percent_of_their_mean_size": 17.0}, "CCSD(T) on a cluster against r²SCAN+rVV10": {"on_each_member's_sign": {"agree": 3, "disagree": 0}, "on_each_pair's_order": {"agree": 3, "disagree": 0}, "mean_difference": 0.317, "mean_absolute_difference_as_percent_of_the_mean_size": 16.1, "mean_absolute_difference_in_changes_between_members_as_percent_of_their_mean_size": 10.6}, "RPBE against r²SCAN+rVV10": {"on_each_member's_sign": {"agree": 3, "disagree": 0}, "on_each_pair's_order": {"agree": 3, "disagree": 0}, "mean_difference": 0.263, "mean_absolute_difference_as_percent_of_the_mean_size": 13.4, "mean_absolute_difference_in_changes_between_members_as_percent_of_their_mean_size": 23.4}}}, {"quantity": "the largest rise on the whole way from the reactants to the products, any desorption included, in eV", "methods_and_checks": ["Plane-wave PAW DFT on slabs in the DFT code, with no zero-point terms. A learned potential proposed the structures, r²SCAN+rVV10 converged them, and any other method is a single point on those. This sort of step hasn't been checked against measurements. Where 17 of our saddles' energies from the gas were set against experiments, mostly for small molecules on silicon and metals, r²SCAN+rVV10 was off by 0.38 eV on average (70% of their mean size), and too low in 16. On the same structures the error was 0.30 eV (55%) in rev-vdW-DF2, 0.28 eV (51%) in RPBE. RPBE has no dispersion term, so can put a state that dispersion binds, as it does a large adsorbed molecule, far too high. The methods' agreement is therefore also counted without it. A value “on a cluster” is a hybrid's on the slab, corrected to the named method on a cluster that is cut from it, and so isn't independent of that hybrid's."], "members": [{"member": "(001)-2×1", "r²SCAN+rVV10": 1.73, "CCSD(T) on a cluster": 2.03, "HSE06-D3(BJ)": 1.73, "rev-vdW-DF2": 1.56, "RPBE": 2.35, "ωB97M-V": 2.0}, {"member": "(110)", "r²SCAN+rVV10": 2.2, "CCSD(T) on a cluster": 2.55, "HSE06-D3(BJ)": 2.18, "rev-vdW-DF2": 2.04, "RPBE": 2.63, "ωB97M-V": 2.55}, {"member": "(111)", "r²SCAN+rVV10": 1.98, "CCSD(T) on a cluster": 2.28, "HSE06-D3(BJ)": 1.95, "rev-vdW-DF2": 1.86, "RPBE": 2.48, "ωB97M-V": 2.27}], "agreement": {"margin": 0.03, "all methods but CCSD(T) on a cluster and RPBE": {"on_each_member's_sign": {"agree": 3, "disagree": 0}, "on_each_pair's_order": {"agree": 3, "disagree": 0}}, "all methods": {"on_each_member's_sign": {"agree": 3, "disagree": 0}, "on_each_pair's_order": {"agree": 3, "disagree": 0}}, "HSE06-D3(BJ) against r²SCAN+rVV10": {"on_each_member's_sign": {"agree": 3, "disagree": 0}, "on_each_pair's_order": {"agree": 3, "disagree": 0}, "mean_difference": -0.0167, "mean_absolute_difference_as_percent_of_the_mean_size": 0.8, "mean_absolute_difference_in_changes_between_members_as_percent_of_their_mean_size": 6.4}, "rev-vdW-DF2 against r²SCAN+rVV10": {"on_each_member's_sign": {"agree": 3, "disagree": 0}, "on_each_pair's_order": {"agree": 3, "disagree": 0}, "mean_difference": -0.15, "mean_absolute_difference_as_percent_of_the_mean_size": 7.6, "mean_absolute_difference_in_changes_between_members_as_percent_of_their_mean_size": 10.6}, "ωB97M-V against r²SCAN+rVV10": {"on_each_member's_sign": {"agree": 3, "disagree": 0}, "on_each_pair's_order": {"agree": 3, "disagree": 0}, "mean_difference": 0.303, "mean_absolute_difference_as_percent_of_the_mean_size": 15.4, "mean_absolute_difference_in_changes_between_members_as_percent_of_their_mean_size": 17.0}, "CCSD(T) on a cluster against r²SCAN+rVV10": {"on_each_member's_sign": {"agree": 3, "disagree": 0}, "on_each_pair's_order": {"agree": 3, "disagree": 0}, "mean_difference": 0.317, "mean_absolute_difference_as_percent_of_the_mean_size": 16.1, "mean_absolute_difference_in_changes_between_members_as_percent_of_their_mean_size": 10.6}, "RPBE against r²SCAN+rVV10": {"on_each_member's_sign": {"agree": 3, "disagree": 0}, "on_each_pair's_order": {"agree": 3, "disagree": 0}, "mean_difference": 0.517, "mean_absolute_difference_as_percent_of_the_mean_size": 26.2, "mean_absolute_difference_in_changes_between_members_as_percent_of_their_mean_size": 40.4}}}, {"quantity": "the saddle's energy from the gas, in eV", "methods_and_checks": ["Plane-wave PAW DFT on slabs in the DFT code, with no zero-point terms. A learned potential proposed the structures, r²SCAN+rVV10 converged them, and any other method is a single point on those. This sort of step hasn't been checked against measurements. Where 17 of our saddles' energies from the gas were set against experiments, mostly for small molecules on silicon and metals, r²SCAN+rVV10 was off by 0.38 eV on average (70% of their mean size), and too low in 16. On the same structures the error was 0.30 eV (55%) in rev-vdW-DF2, 0.28 eV (51%) in RPBE. RPBE has no dispersion term, so can put a state that dispersion binds, as it does a large adsorbed molecule, far too high. The methods' agreement is therefore also counted without it. A value “on a cluster” is a hybrid's on the slab, corrected to the named method on a cluster that is cut from it, and so isn't independent of that hybrid's."], "members": [{"member": "(001)-2×1", "r²SCAN+rVV10": 1.42, "CCSD(T) on a cluster": 1.62, "HSE06-D3(BJ)": 1.26, "rev-vdW-DF2": 1.3, "RPBE": 2.35, "ωB97M-V": 1.57}, {"member": "(110)", "r²SCAN+rVV10": 1.93, "CCSD(T) on a cluster": 2.24, "HSE06-D3(BJ)": 1.79, "rev-vdW-DF2": 1.78, "RPBE": 2.63, "ωB97M-V": 2.23}, {"member": "(111)", "r²SCAN+rVV10": 1.74, "CCSD(T) on a cluster": 1.97, "HSE06-D3(BJ)": 1.55, "rev-vdW-DF2": 1.62, "RPBE": 2.48, "ωB97M-V": 1.96}], "agreement": {"margin": 0.03, "all methods but CCSD(T) on a cluster and RPBE": {"on_each_member's_sign": {"agree": 3, "disagree": 0}, "on_each_pair's_order": {"agree": 3, "disagree": 0}}, "all methods": {"on_each_member's_sign": {"agree": 3, "disagree": 0}, "on_each_pair's_order": {"agree": 3, "disagree": 0}}, "HSE06-D3(BJ) against r²SCAN+rVV10": {"on_each_member's_sign": {"agree": 3, "disagree": 0}, "on_each_pair's_order": {"agree": 3, "disagree": 0}, "mean_difference": -0.163, "mean_absolute_difference_as_percent_of_the_mean_size": 9.6, "mean_absolute_difference_in_changes_between_members_as_percent_of_their_mean_size": 9.8}, "rev-vdW-DF2 against r²SCAN+rVV10": {"on_each_member's_sign": {"agree": 3, "disagree": 0}, "on_each_pair's_order": {"agree": 3, "disagree": 0}, "mean_difference": -0.13, "mean_absolute_difference_as_percent_of_the_mean_size": 7.7, "mean_absolute_difference_in_changes_between_members_as_percent_of_their_mean_size": 5.9}, "ωB97M-V against r²SCAN+rVV10": {"on_each_member's_sign": {"agree": 3, "disagree": 0}, "on_each_pair's_order": {"agree": 3, "disagree": 0}, "mean_difference": 0.223, "mean_absolute_difference_as_percent_of_the_mean_size": 13.2, "mean_absolute_difference_in_changes_between_members_as_percent_of_their_mean_size": 29.4}, "CCSD(T) on a cluster against r²SCAN+rVV10": {"on_each_member's_sign": {"agree": 3, "disagree": 0}, "on_each_pair's_order": {"agree": 3, "disagree": 0}, "mean_difference": 0.247, "mean_absolute_difference_as_percent_of_the_mean_size": 14.5, "mean_absolute_difference_in_changes_between_members_as_percent_of_their_mean_size": 21.6}, "RPBE against r²SCAN+rVV10": {"on_each_member's_sign": {"agree": 3, "disagree": 0}, "on_each_pair's_order": {"agree": 3, "disagree": 0}, "mean_difference": 0.79, "mean_absolute_difference_as_percent_of_the_mean_size": 46.6, "mean_absolute_difference_in_changes_between_members_as_percent_of_their_mean_size": 45.1}}}, {"quantity": "the adsorption energy, in eV", "methods_and_checks": ["Plane-wave PAW DFT on slabs in the DFT code, with no zero-point terms. A learned potential proposed the structures, r²SCAN+rVV10 converged them, and any other method is a single point on those. This sort of step hasn't been checked against measurements. Where 17 of our saddles' energies from the gas were set against experiments, mostly for small molecules on silicon and metals, r²SCAN+rVV10 was off by 0.38 eV on average (70% of their mean size), and too low in 16. On the same structures the error was 0.30 eV (55%) in rev-vdW-DF2, 0.28 eV (51%) in RPBE. RPBE has no dispersion term, so can put a state that dispersion binds, as it does a large adsorbed molecule, far too high. The methods' agreement is therefore also counted without it. A value “on a cluster” is a hybrid's on the slab, corrected to the named method on a cluster that is cut from it, and so isn't independent of that hybrid's."], "members": [{"member": "(001)-2×1", "r²SCAN+rVV10": -0.32, "CCSD(T) on a cluster": -0.41, "HSE06-D3(BJ)": -0.47, "rev-vdW-DF2": -0.26, "RPBE": 0.41, "ωB97M-V": -0.42}, {"member": "(110)", "r²SCAN+rVV10": -0.27, "CCSD(T) on a cluster": -0.31, "HSE06-D3(BJ)": -0.39, "rev-vdW-DF2": -0.26, "RPBE": 0.15, "ωB97M-V": -0.32}, {"member": "(111)", "r²SCAN+rVV10": -0.24, "CCSD(T) on a cluster": -0.31, "HSE06-D3(BJ)": -0.4, "rev-vdW-DF2": -0.23, "RPBE": 0.2, "ωB97M-V": -0.31}], "agreement": {"margin": 0.03, "all methods but CCSD(T) on a cluster and RPBE": {"on_each_member's_sign": {"agree": 3, "disagree": 0}, "on_each_pair's_order": {"agree": 0, "disagree": 0, "too_close_to_tell": 3}}, "all methods": {"on_each_member's_sign": {"agree": 0, "disagree": 3}, "on_each_pair's_order": {"agree": 0, "disagree": 2, "too_close_to_tell": 1}}, "HSE06-D3(BJ) against r²SCAN+rVV10": {"on_each_member's_sign": {"agree": 3, "disagree": 0}, "on_each_pair's_order": {"agree": 2, "disagree": 0, "too_close_to_tell": 1}, "mean_difference": -0.143, "mean_absolute_difference_as_percent_of_the_mean_size": 51.8, "mean_absolute_difference_in_changes_between_members_as_percent_of_their_mean_size": 50.0}, "rev-vdW-DF2 against r²SCAN+rVV10": {"on_each_member's_sign": {"agree": 3, "disagree": 0}, "on_each_pair's_order": {"agree": 0, "disagree": 0, "too_close_to_tell": 3}, "mean_difference": 0.0267, "mean_absolute_difference_as_percent_of_the_mean_size": 9.6, "mean_absolute_difference_in_changes_between_members_as_percent_of_their_mean_size": 62.5}, "ωB97M-V against r²SCAN+rVV10": {"on_each_member's_sign": {"agree": 3, "disagree": 0}, "on_each_pair's_order": {"agree": 2, "disagree": 0, "too_close_to_tell": 1}, "mean_difference": -0.0733, "mean_absolute_difference_as_percent_of_the_mean_size": 26.5, "mean_absolute_difference_in_changes_between_members_as_percent_of_their_mean_size": 62.5}, "CCSD(T) on a cluster against r²SCAN+rVV10": {"on_each_member's_sign": {"agree": 3, "disagree": 0}, "on_each_pair's_order": {"agree": 2, "disagree": 0, "too_close_to_tell": 1}, "mean_difference": -0.0667, "mean_absolute_difference_as_percent_of_the_mean_size": 24.1, "mean_absolute_difference_in_changes_between_members_as_percent_of_their_mean_size": 62.5}, "RPBE against r²SCAN+rVV10": {"on_each_member's_sign": {"agree": 0, "disagree": 3}, "on_each_pair's_order": {"agree": 0, "disagree": 2, "too_close_to_tell": 1}, "mean_difference": 0.53, "mean_absolute_difference_as_percent_of_the_mean_size": 191.6, "mean_absolute_difference_in_changes_between_members_as_percent_of_their_mean_size": 387.5}}}, {"quantity": "the reaction energy, in eV", "methods_and_checks": ["Plane-wave PAW DFT on slabs in the DFT code, with no zero-point terms. A learned potential proposed the structures, r²SCAN+rVV10 converged them, and any other method is a single point on those. This sort of step hasn't been checked against measurements. Where 17 of our saddles' energies from the gas were set against experiments, mostly for small molecules on silicon and metals, r²SCAN+rVV10 was off by 0.38 eV on average (70% of their mean size), and too low in 16. On the same structures the error was 0.30 eV (55%) in rev-vdW-DF2, 0.28 eV (51%) in RPBE. RPBE has no dispersion term, so can put a state that dispersion binds, as it does a large adsorbed molecule, far too high. The methods' agreement is therefore also counted without it. A value “on a cluster” is a hybrid's on the slab, corrected to the named method on a cluster that is cut from it, and so isn't independent of that hybrid's."], "members": [{"member": "(001)-2×1", "r²SCAN+rVV10": 0.44, "CCSD(T) on a cluster": 0.34, "HSE06-D3(BJ)": 0.19, "rev-vdW-DF2": 0.37, "RPBE": 0.76, "ωB97M-V": 0.39}, {"member": "(110)", "r²SCAN+rVV10": 0.52, "HSE06-D3(BJ)": 0.28, "rev-vdW-DF2": 0.45, "RPBE": 0.87, "ωB97M-V": 0.48}, {"member": "(111)", "r²SCAN+rVV10": 0.48, "CCSD(T) on a cluster": 0.37, "HSE06-D3(BJ)": 0.2, "rev-vdW-DF2": 0.4, "RPBE": 0.8, "ωB97M-V": 0.42}], "agreement": {"margin": 0.03, "all methods but CCSD(T) on a cluster and RPBE": {"on_each_member's_sign": {"agree": 3, "disagree": 0}, "on_each_pair's_order": {"agree": 2, "disagree": 0, "too_close_to_tell": 1}}, "all methods": {"on_each_member's_sign": {"agree": 3, "disagree": 0}, "on_each_pair's_order": {"agree": 2, "disagree": 0, "too_close_to_tell": 1}}, "HSE06-D3(BJ) against r²SCAN+rVV10": {"on_each_member's_sign": {"agree": 3, "disagree": 0}, "on_each_pair's_order": {"agree": 2, "disagree": 0, "too_close_to_tell": 1}, "mean_difference": -0.257, "mean_absolute_difference_as_percent_of_the_mean_size": 53.5, "mean_absolute_difference_in_changes_between_members_as_percent_of_their_mean_size": 50.0}, "rev-vdW-DF2 against r²SCAN+rVV10": {"on_each_member's_sign": {"agree": 3, "disagree": 0}, "on_each_pair's_order": {"agree": 2, "disagree": 0, "too_close_to_tell": 1}, "mean_difference": -0.0733, "mean_absolute_difference_as_percent_of_the_mean_size": 15.3, "mean_absolute_difference_in_changes_between_members_as_percent_of_their_mean_size": 12.5}, "ωB97M-V against r²SCAN+rVV10": {"on_each_member's_sign": {"agree": 3, "disagree": 0}, "on_each_pair's_order": {"agree": 2, "disagree": 0, "too_close_to_tell": 1}, "mean_difference": -0.05, "mean_absolute_difference_as_percent_of_the_mean_size": 10.4, "mean_absolute_difference_in_changes_between_members_as_percent_of_their_mean_size": 25.0}, "RPBE against r²SCAN+rVV10": {"on_each_member's_sign": {"agree": 3, "disagree": 0}, "on_each_pair's_order": {"agree": 3, "disagree": 0}, "mean_difference": 0.33, "mean_absolute_difference_as_percent_of_the_mean_size": 68.8, "mean_absolute_difference_in_changes_between_members_as_percent_of_their_mean_size": 37.5}, "CCSD(T) on a cluster against r²SCAN+rVV10": {"on_each_member's_sign": {"agree": 2, "disagree": 0}, "on_each_pair's_order": {"agree": 0, "disagree": 0, "too_close_to_tell": 1}, "mean_difference": -0.105, "mean_absolute_difference_as_percent_of_the_mean_size": 22.8, "mean_absolute_difference_in_changes_between_members_as_percent_of_their_mean_size": 25.0}}}]}